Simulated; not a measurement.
{"formula": "MnS2", "space_group": "P-3m1", "property": "relaxed structure and formation energy", "method": {"name": "r²SCAN+rVV10", "program": "dft", "known_error": "On layered crystals in our tests, it missed measured formation enthalpies by 0.08 eV per atom and volumes by 1.9% on average. Its competing phases and elements may have used any of our builds. Put on one zero, their energies agreed within 0.13 meV per atom in nine of ten, but about one magnetic run in fifty ended in another state."}, "notes": ["A learned potential took the relaxation's first steps, and DFT finished it. No distortion of lower symmetry was looked for, except any that an order of spins or orbitals brings, so the crystal may be unstable against one.", "The hull is built from a list of measured and predicted phases of these elements, in the same method. Most of those were relaxed by a learned potential and then loosely by DFT, which in a few left the potential's cell as it was.", "In our tests the cohesive energies of 22 transition metals missed by 0.4 eV per atom on average, and a compound carries its elements' errors in proportion.", "A non-collinear magnetic order, of which none was calculated, may be lower.", "Its gap is called direct or indirect in the zone of the magnetic cell, which is 4 times as large as the crystal's primitive cell and folds its bands.", "Without a U, the gap in r²SCAN+rVV10 of a compound with moments on an open d shell can be several times too narrow.", "r²SCAN+rVV10 can choose the wrong magnetic order, or give one to a crystal that really has none."], "caution": "Some of these results are doubtful; see the notes after them.", "structure": {"cell": {"a": 3.334, "c": 5.682}, "sites": [["Mn", "1a", 0, 0, 0], ["S", "2d", "1/3", "2/3", 0.2323]], "relaxed_in": "r²SCAN+rVV10", "before_relaxation": {"source": "a calculated one from the Open Quantum Materials Database", "space_group": "P-3m1", "cell": {"a": 3.316, "c": 5.778}, "sites": [["Mn", "1a", 0, 0, 0], ["S", "2d", "1/3", "2/3", 0.2305]]}}, "values": {"formation_energy_eV_per_atom": -0.8, "energy_above_hull_meV_per_atom": 0, "cohesive_energy_eV_per_atom": 4.0, "band_gap_eV": 0.53, "gap_is_direct": false, "least_direct_gap_eV": 0.63, "density_g_per_cm3": 3.62, "volume_Å3_per_atom": 18.23, "magnetic_order": "antiferromagnetic", "kind_of_order_is_decided_in_this_method": false, "net_moment_μB_per_formula_unit": 0.0, "dimensions_of_bonding": 2, "is_polar": false, "nearest_neighbours_Å": {"Mn–S": 2.33}, "neighbours": {"Mn": "6 S at 2.33 Å [MnS₆ octahedron]", "S": "3 Mn at 2.33 Å"}, "shortest_distances_of_other_pairs_Å": {"Mn–Mn": 3.33}, "lowest_mixture_of_other_formulas": [{"formula": "Mn3S4", "space_group": "P-1", "share_of_atoms": 0.778, "formation_energy_eV_per_atom": -0.967, "structure_is_by_analogy": true}, {"formula": "S", "share_of_atoms": 0.222}], "energy_above_that_mixture_meV_per_atom": -48}, "measured": ["Measured on MnS2 (Pa-3): band gap 2.0 eV (approximate value quoted from Zhou et al.).", "Measured on MnS2 (hauerite, Pa-3): density 3.5 g/cm³ (specific gravity of natural mineral).", "Measured on MnS2 (Pa-3): density 3.463 g/cm³ (specific gravity relative to water).", "Measured on MnS2 (hauerite (pyrite type), Pa-3): density 3.463 g/cm³ (natural mineral, specific gravity).", "Measured on MnS2 (hauerite, Pa-3): formation enthalpy -223.8 kJ/mol (298 K).", "Measured on MnS2 (Pa-3): formation enthalpy -225.71 kJ/mol (298 K).", "Measured on MnS2 (hauserite, Pa-3): formation enthalpy -223.8 kJ/mol (298.15 K).", "Measured on MnS2 (Pa-3): volume 18.76 Å³/atom (diffraction)."], "notes_on_the_results": {"notes": ["The lowest orders lie so close that the rougher and the final runs rank them differently, so the kind of order isn't decided.", "Through its 6 S, Mn shares edges with 6 Mn.", "The strongest bonds, judged by their lengths, form layers, and the shortest contact between those is S–S at 3.60 Å.", "The formation energy is relative to antiferromagnetic δ-Mn (lower in r²SCAN+rVV10 than its usual form) and orthorhombic S₈.", "Another structure of this formula, one built by analogy with a form of ReS₂, in space group C2/m, lies 1 meV per atom above the crystal, which counts as a tie, and has nearly the same volume.", "In its magnetic order, a distortion strains the crystal by up to 0.5% and shifts atoms by up to 0.02 Å, which is averaged out in the structure that is given."]}, "run_times": {"relaxation_and_ground_state": ["The learned potential PET-OMat, first guess at the structure, which DFT may not use (3 atoms): 8 s on 4 vCPUs (AMD EPYC).", "r²SCAN+rVV10 single point, 9 runs (spin-polarised): from 4 s (3 atoms, 243 k-points, light settings) to 10 s (3 atoms, 1,152 k-points) on 4 vCPUs (AMD EPYC), summing to 58 s.", "r²SCAN+rVV10 single point, 5 runs (12 atoms, 72 k-points, spin-polarised, light settings): 5 to 7 s each on 16 vCPUs (AMD EPYC), summing to 30 s.", "r²SCAN+rVV10 relaxation, 2 runs (3 atoms, 375 k-points, spin-polarised): 7 s (2 steps) and 11 s (7 steps) on 4 vCPUs (AMD EPYC).", "r²SCAN+rVV10 relaxation, 8 runs (spin-polarised): from 8 s (3 atoms, 847 k-points, 4 steps) to 17 s (12 atoms, 288 k-points, 2 steps) on 16 vCPUs (AMD EPYC), summing to 1.7 min.", "r²SCAN+rVV10 single point with band energies, 3 runs (12 atoms, 288 k-points, spin-polarised): from 14 s (bands at 46 k-points) to 23 s (bands at 180 k-points) on 16 vCPUs (AMD EPYC), summing to 51 s.", "Together these used 55 vCPU-minutes."]}}